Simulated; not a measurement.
{"formula": "Sr2CoPdO6", "space_group": "P-1", "property": "altermagnetism and spin splitting", "method": {"name": "r²SCAN+U (U = 2.3 eV on Co)", "program": "dft", "known_error": "Its classing of a given order agreed with a second analysis for all 137 antiferromagnets in our tests, so it is as sure as the calculated order and structure."}, "notes": ["In the calculated order, spins are opposed in half of the Co–Pd pairs at 3.82 Å and in half at 3.92 Å. The real crystal's pattern can be another.", "The remaining notes are on the crystal's structure and ground state.", "r²SCAN+U can choose the wrong magnetic order, or give one to a crystal that really has none."], "caution": "The crystal's structure or ground state is in some doubt; see the notes after the results.", "values": {"is_altermagnet": false, "largest_spin_moment_within_a_sphere_μB": 2.79}, "structure": {"cell": {"a": 5.457, "b": 5.6, "c": 5.49, "alpha": 59.4, "beta": 61.52, "gamma": 60.46}, "sites": [["Sr", "2i", 0.2528, 0.2464, 0.2492], ["Co", "1a", 0, 0, 0], ["Pd", "1h", 0.5, 0.5, 0.5], ["O", "2i", 0.1952, 0.3068, 0.7404], ["O", "2i", 0.2758, 0.7743, 0.7208], ["O", "2i", 0.2769, 0.7913, 0.2072]], "relaxed_in": "r²SCAN+U (U = 2.3 eV on Co)", "starting_structure": "a calculated one from the Alexandria database"}, "ground_state": {"method": "r²SCAN+U", "program": "dft", "energy_above_hull_meV_per_atom": 71, "magnetic_order": "antiferromagnetic"}, "notes_on_the_results": {"notes": ["It isn't an altermagnet, since a translation takes one spin's atoms to the other's, which makes the two spins' bands the same at every k-point. None of the orders that were searched is one.", "The remaining notes are on the crystal's structure and ground state.", "The crystal comes out as a metal with its U, which suits insulators: a U favours moments, and an order of charges or orbitals that would open a gap can be missed."]}}